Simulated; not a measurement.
{"title": "Cl• breaking the Si–Si dimer bond of (*Si)₂(*SiCl)SiCl, on Si(100)-(2×1), with one Cl on each dimer atom (strained by +2%)", "sort": "a radical's attack on a dimer bond", "process": "chemical etching, by neutral molecules or atoms in a vacuum, with no ions, light or solvent", "equation": "(*Si)₂(*SiCl)SiCl + Cl(g) → (*Si)₂SiCl₂ + *SiCl•", "notation": "A star marks an atom that is bound to the rest of the solid, a dot a dangling bond, and (g) one molecule or atom in the gas.", "surface": "Si(100)-(2×1), with one Cl on each dimer atom. The slab was stretched by 2% along both directions of its plane, and its held atoms kept their heights.", "molecules": ["Cl, chlorine atom"], "series": [{"series": "A radical breaks one of a surface atom's bonds (the etchant: Cl; the surface: Si(100)-(2×1), with one Cl on each dimer atom; the site: 1; the atom's end groups: Cl; the atom's bonds to the solid: 3; the atom that the radical attacks: the reacting one; the strain, in %: 2; the kind of bond: one to the solid)", "what_changes": "the bond", "here": "to *SiCl (a dimer bond)"}, {"series": "A radical breaks one of a surface atom's bonds (the etchant: Cl; the surface: Si(100)-(2×1), with one Cl on each dimer atom; the site: 1; the bond: to *SiCl (a dimer bond); the atom's end groups: Cl; the atom's bonds to the solid: 3; the atom that the radical attacks: the reacting one)", "what_changes": "the strain, in %", "here": "2"}, {"series": "A radical breaks one of a surface atom's bonds (the etchant: X; the surface: Si(100)-(2×1), with one X on each dimer atom; the site: 1; the bond: to *SiX (a dimer bond); the atom's end groups: X; the atom's bonds to the solid: 3; the atom that the radical attacks: the reacting one; the strain, in %: 2)", "what_changes": "the halogen X", "here": "Cl"}], "method": {"slab": "The slab was cut from the bulk crystal, with 7 atomic layers and an H-capped back. The lowest 2 layers and their H are held. For this record DFT relaxed all but the 32 held atoms of the slab's 80 (Si₅₆H₁₆Cl₈), in a periodic cell of 11.09 by 11.09 Å at 90° (1.23 nm²) that is 27.5 Å high.", "dft": "Plane-wave PAW DFT, with a cutoff of 510 eV (around which the plane waves fade out), a 2×2 mesh of k-points shifted from Γ by 0.5 and 0.5 of a step, Gaussian smearing of 0.01 eV and a dipole correction. Each gas is one molecule in a box, at the same cutoff. Structures were converged on r²SCAN+rVV10's own forces, to 0.03 eV/Å unless a doubt says otherwise, by our optimiser, in which a learned potential only chooses the next point. Each energy is then a single point with a search for lower electronic states, magnetic ones included. The values in HSE06-D3(BJ), rev-vdW-DF2 and RPBE are such single points on r²SCAN+rVV10's structures, and not those methods' own minima or saddles. RPBE has no dispersion term, so can put a state that dispersion binds, as it does a large adsorbed molecule, far too high.", "search": "Paths were searched with the potential PET-MAD (PET-MAD-S 1.6, learned from r²SCAN without spin), with D3(BJ) added. From 1 choice of reacting atoms it relaxed 95 poses with the bonds half made, tried to climb from 2 of them to saddles, and drove the bonds from 10 other starts, and found 10 paths, repeats included. The lowest paths, if any, were then tried in DFT. A lower path, or another reaction altogether, may exist. Any barrier between the gas and the path's start wasn't searched for in DFT. Beside those counts, a second search from 21 new starts, with another learned potential, offered DFT one further path. Paths that begin after some other reaction were refused. The lowest product was also sought by a second search, from new starts. Products with no other broken bond were also sought from every side of the bond. The searches for paths gave DFT none of this step. In a further try DFT led the etchant to the bond along 5 open lines, which PET-MAD had helped to choose. On a line, one of the etchant's atoms was held near points 0.2 Å apart while the rest relaxed roughly, and was then let go. Saddles were sought freely from the humps of any line that ended as asked. Of 5 starts, 2 gave the step's new bonds with no other change, and 3 took the etchant to another atom or bond. On 1 line of the former, the saddle that was found led elsewhere. The path that is given came from that try.", "clusters": "A value “on a cluster” is the slab's in HSE06-D3(BJ), plus the named method's less HSE06-D3(BJ)'s on H12Cl3Si9, which is cut from each structure around the reacting atoms, with H on its 12 cut bonds. A gas is its own cluster. Those runs are the DFT code's, all-electron and scalar-relativistic, with the functionals in x2c-TZVPPall with added diffuse functions, and with no counterpoise correction. CCSD(T) is on restricted Hartree–Fock orbitals, with a frozen core and frozen natural orbitals, in x2c-TZVPPall, and MP2 adds the step to x2c-QZVPPall with diffuse functions, without extrapolating. Whatever the cluster leaves out, such as most of a molecule's binding by dispersion, stays the hybrid's. As a test of the cut, the change from r²SCAN+rVV10 to HSE06-D3(BJ) in the reaction energy differs by 0.05 eV between cluster and slab, or 3% of that value.", "zero_point_terms": "They are harmonic, from the vibrations of 9 atoms at and around the reacting bonds, with all the others held.", "warnings": "The optimiser's points go through the program's interface for dynamics, which can warn of a trajectory's energy whenever the search jumps to an unrelated structure. A real change of electronic state at a given structure shows against its single point, and is then listed as a doubt."}, "known_errors": ["For five abstractions of H from silanes and germane by H or Br atoms in the gas, whose measured activation energies are 0.03 to 0.22 eV, r²SCAN+rVV10 and HSE06-D3(BJ) gave no barrier, and CCSD(T) on r²SCAN+rVV10's paths was 67% too low, so all missed our mark. The highest step of one atom's removal didn't predict the measured activation energies of eight whole etches of Si and SiO₂, and missed our mark. Three of those, all by halogens or their atoms, had a stage for which no path to a stable product was found, and the other five were off by 0.8 eV on average (about 80%).", "In a random 44 steps with a whole barrier, a harder search from another seed moved that by a mean 0.04 eV (3%), and lowered no highest saddle by over 0.05 eV, but in two it found only a barrier 0.3 or 0.5 eV (5 or 48%) higher. Of eight with a partial or stray path, it lowered one by 1.05 eV (75% of those barriers' mean). Of 11 with no barrier, it gave a saddle in one. ", "Energies are electronic ones, extrapolated to no smearing, with no zero-point, thermal or entropy terms and no spin–orbit coupling. They hold for this slab and coverage, and the slab's size wasn't varied for this case."], "doubts": ["Semilocal DFT spreads an unpaired electron too widely, which usually lowers a radical's barriers, and can remove them.", "Spin–orbit coupling is left out. It lowers a free halogen atom more than a bound one, so energies from the gas are too low, slightly for Cl and most for I.", "Some of these results are doubtful; see the notes after them."], "reacting_bonds": {"mechanism_searched": "The radical binds to the reacting Si atom, and the bond parts. An attack on the bond's other atom is another step.", "site_and_mechanism": "directly", "bonds_to_form": ["Si49–Cl81"], "bonds_to_break": ["Si49–Si52"]}, "outcome": "No barrier was found along this path. DFT followed it to the reacted state. It starts 0.21 eV below the reactants apart, with the gas's nearest atom 3.6 Å from one of the surface's. The etchant was led in along one line, and was let go 2.2 Å from the atom at which it was aimed. From any point to a later one the energy rose by no more than 0.02 eV. The gas can also stay whole, as the adsorbed complex, and the barrier from that is unknown. On that line the radical first bound to the bond's other atom, and was led on from there. A free one would probably rest there, and the barrier onward from there isn't given.", "values": [{"quantity": "barrier from the path's start to its end, for a radical that is led past another atom"}, {"quantity": "adsorption energy", "definition": "The energy of the adsorbed complex less that of the reactants apart. It's negative where the gas binds, before it reacts. Only places near the reacting sites were searched.", "eV": {"r²SCAN+rVV10": -0.3, "CCSD(T) on a cluster": -0.07, "HSE06-D3(BJ)": -0.23, "rev-vdW-DF2": -0.4, "RPBE": -0.11, "ωB97M-V on a cluster": -0.13}, "agreement": "The slab's 3 methods with dispersion agree on the sign, and span 0.17 eV, or 57% of r²SCAN+rVV10's value. RPBE, without dispersion, has the same sign as r²SCAN+rVV10.", "zero_point_term_to_add_eV": {"r²SCAN+rVV10": 0.01}}, {"quantity": "reaction energy", "definition": "The energy of the path's end less that of the reactants apart. It's negative where the step releases energy. The product is the minimum in which this path ends, and may not be the lowest.", "eV": {"r²SCAN+rVV10": -1.8, "CCSD(T) on a cluster": -1.6, "HSE06-D3(BJ)": -1.79, "rev-vdW-DF2": -1.76, "RPBE": -0.96, "ωB97M-V on a cluster": -1.77}, "agreement": "The slab's 3 methods with dispersion agree on the sign, and span 0.04 eV, or 2% of r²SCAN+rVV10's value. RPBE, without dispersion, has the same sign as r²SCAN+rVV10.", "zero_point_term_to_add_eV": {"r²SCAN+rVV10": 0.03}}, {"quantity": "reaction energy to the lowest product found", "definition": "The step's energy, to the lowest product of a separate search over sites and conformers, which a learned potential proposed and DFT relaxed. No path to that product was calculated. This case's series take this value. Its route or site: directly. In it Si49 is bonded to Cl73, Cl81, Si41 and Si48; Si52 is bonded to Cl76, Cl81, Si44 and Si43; Cl81 is bonded to Si52 and Si49. Unlike in the equation, its radical bridges the parted bond.", "eV": {"r²SCAN+rVV10": -1.89, "HSE06-D3(BJ)": -1.81, "rev-vdW-DF2": -1.89, "RPBE": -0.97}, "agreement": "The slab's 3 methods with dispersion agree on the sign, and span 0.08 eV, or 4% of r²SCAN+rVV10's value. RPBE, without dispersion, has the same sign as r²SCAN+rVV10."}], "states": {"about": "All of these are r²SCAN+rVV10's, unless a key names another method. An atom's number is its place in the cell, and a bonded neighbour is any atom within about 1.3 times the sum of the covalent radii, which at a saddle can be a mere contact. Energies count from the surface before the step, with any arriving gas far away. Bader's charges are left out where their basins were doubtful, and on a slab with covalent bonds between like atoms, where their signs can mislead. Löwdin's are on another scale, and are too positive by the electrons that their orbitals miss, as their mean shows. Atoms' moments are Hirshfeld's. A slab's gap and edges are those of the whole thin slab at its k-points, surface states and underside included, so they aren't the material's own. Those points omit Γ, so they can overstate even the slab's gap, and serve only to compare states. The dipole is the whole cell's, and is positive where its positive end is on top.", "in_order": [{"state": "the surface before the step", "is": "a minimum", "lengths_Å": {"Si49–Si52": 2.43}, "bonded_neighbours_Å": {"Si49": "Cl73 2.06, Si48 2.38, Si41 2.38, Si52 2.43", "Si52": "Cl76 2.06, Si43 2.38, Si44 2.38, Si49 2.43"}, "loewdin_charges_e": {"Si49": 0.37, "Si52": 0.37, "mean of all atoms": 0.04}, "gap_eV": {"r²SCAN+rVV10": 1.45, "HSE06-D3(BJ)": 1.9}, "band_edges_from_the_vacuum_eV": {"r²SCAN+rVV10": {"highest_filled": -6.37, "lowest_empty": -4.92}, "HSE06-D3(BJ)": {"highest_filled": -6.71, "lowest_empty": -4.8}}, "dipole_e_Å": -0.67}, {"state": "the arriving gas", "is": "an atom of Cl", "bonded_neighbours_Å": {"Cl81": "none"}, "loewdin_charges_e": {"Cl81": 0.01, "mean of all atoms": 0.01}, "moments_muB": {"molecule": 1.0, "Cl81": 1.0}}, {"state": "the adsorbed complex", "is": "a minimum off the path, the lowest that was found with the gas whole, which may lie at another site", "energy_eV": -0.3, "lengths_Å": {"Cl81–Cl73": 2.81, "Cl81–Cl76": 3.6}, "bonded_neighbours_Å": {"Cl73": "Si49 2.08", "Cl76": "Si52 2.05", "Cl81": "none"}, "loewdin_charges_e": {"Cl73": -0.1, "Cl76": -0.17, "Cl81": -0.18, "mean of all atoms": 0.04}, "moments_muB": {"cell": 1.0, "Cl81": 0.78, "Cl73": 0.14}, "gap_eV": {"r²SCAN+rVV10": 0.45, "HSE06-D3(BJ)": 1.03}, "dipole_e_Å": -0.96}, {"state": "the path's start", "is": "no minimum, but the outer end of the line along which the etchant was led", "energy_eV": -0.21, "lengths_Å": {"Si49–Cl81": 5.09, "Si49–Si52": 2.44}}, {"state": "the path's end", "is": "a minimum", "energy_eV": -1.8, "lengths_Å": {"Si49–Cl81": 2.07, "Si49–Si52": 3.5}, "bonded_neighbours_Å": {"Si49": "Cl73 2.06, Cl81 2.07, Si41 2.37, Si48 2.37", "Si52": "Cl76 2.05, Si44 2.33, Si43 2.33", "Cl81": "Si49 2.07"}, "loewdin_charges_e": {"Si49": 0.63, "Si52": 0.35, "Cl81": -0.17, "mean of all atoms": 0.04}, "moments_muB": {"cell": 1.0, "Si52": 0.47}, "gap_eV": {"r²SCAN+rVV10": 0.83, "HSE06-D3(BJ)": 1.21}, "dipole_e_Å": -0.63}]}, "structures": {"about": "Positions in Å of the reacting groups and the atoms that hold them, with the vacuum along +z. The minima and saddles are r²SCAN+rVV10's. The slab is periodic in its plane, so two bonded atoms may be printed a cell apart.", "the path's start": "Si41 4.24 6.86 13.64; Si43 4.08 1.46 13.64; Si44 6.86 4.24 13.65; Si48 1.46 4.08 13.64; Si49 3.30 5.02 14.81; Si52 5.02 3.30 14.83; Cl73 2.83 5.45 16.77; Cl76 5.43 2.84 16.79; Cl81 3.10 3.17 19.54", "the path's end": "Si41 4.24 6.86 13.65; Si43 4.08 1.40 13.61; Si44 6.91 4.23 13.61; Si48 1.45 4.07 13.65; Si49 2.84 5.48 14.96; Si52 5.31 3.01 14.78; Cl73 1.51 6.81 15.81; Cl76 6.00 2.32 16.58; Cl81 3.64 4.69 16.70"}, "notes_on_the_results": {"doubts": ["In the lowest product the total moment doesn't fit the number of electrons, since levels are partly filled over the k-points. That is no true spin state of one reacting site."]}, "run_times": ["r²SCAN+rVV10 relaxation, with the learned potential PET-MAD choosing the steps, 12 runs (80 to 81 atoms): 34 to 709 s each on 16 vCPUs (AMD EPYC, AMD EPYC 9755, Intel Xeon).", "r²SCAN+rVV10 single point, with a search for lower electronic states, 14 runs (80 to 81 atoms): 57 to 529 s each on 16 vCPUs (AMD EPYC, AMD EPYC 9755, Intel Xeon, Intel Xeon 6975P-C, Intel Xeon Platinum 8488C).", "search for the step's paths with the learned potential PET-MAD and D3(BJ), 2 runs (81 atoms): 246 to 631 s each on 16 vCPUs (AMD EPYC).", "starts for a second search with the learned potential PET-MAD and D3(BJ), 2 runs (81 atoms): 98 to 305 s each on 8 vCPUs (AMD EPYC, Intel Xeon).", "searches for saddles and their ends with a learned potential, and not DFT, 2 runs (81 atoms): 74 to 137 s each on one shared H100.", "single points on a second search's paths with the learned potential PET-MAD and D3(BJ), 2 runs (81 atoms): 30 to 33 s each on 4 vCPUs (AMD EPYC, Intel Xeon).", "r²SCAN+rVV10 relaxation of a molecule in the DFT code, with the learned potential PET-MAD choosing the steps (1 atoms): 75 s on 8 vCPUs (AMD EPYC).", "r²SCAN+rVV10 single point of a molecule in the DFT code, with a search for lower electronic states (1 atoms): 127 s on 8 vCPUs (AMD EPYC).", "r²SCAN+rVV10 search for saddles and their ends in the DFT code, with the learned potential PET-MAD choosing the steps, 2 runs (81 atoms): 12,016 to 19,438 s each on 16 vCPUs (AMD EPYC, Intel Xeon).", "search for the lowest product with the learned potential PET-MAD and D3(BJ), 2 runs (81 atoms): 128 to 184 s each on 16 vCPUs (AMD EPYC, Intel Xeon).", "rev-vdW-DF2 single point of a molecule in the DFT code, with a search for lower electronic states (1 atoms): 102 s on 8 vCPUs (AMD EPYC).", "RPBE single point of a molecule in the DFT code, with a search for lower electronic states (1 atoms): 35 s on 8 vCPUs (AMD EPYC).", "HSE06-D3(BJ) single point of a molecule in the DFT code, with a search for lower electronic states (1 atoms): 33 s on 8 vCPUs (AMD EPYC).", "rev-vdW-DF2 single point, with a search for lower electronic states, 6 runs (80 to 81 atoms): 44 to 159 s each on 16 vCPUs (AMD EPYC, AMD EPYC 9755, Intel Xeon).", "RPBE single point, with a search for lower electronic states, 6 runs (80 to 81 atoms): 27 to 201 s each on 16 vCPUs (AMD EPYC, AMD EPYC 9755, Intel Xeon, Intel Xeon 6975P-C).", "HSE06-D3(BJ) single point, with a search for lower electronic states, 6 runs (80 to 81 atoms): 15 to 21 s each on one H100.", "r²SCAN+rVV10 force constants by finite differences in the DFT code, 7 runs (80 to 81 atoms): 183 to 1,272 s each on 16 vCPUs (AMD EPYC, Intel Xeon, Intel Xeon 6975P-C).", "r²SCAN+rVV10 force constants by finite differences in the DFT code (1 atoms): 80 s on 8 vCPUs (AMD EPYC).", "search for open lines to the bond with the learned potential PET-MAD and D3(BJ) (81 atoms): 467 s on 16 vCPUs (Intel Xeon).", "r²SCAN+rVV10 search for a direct attack in the DFT code, with the learned potential PET-MAD choosing the steps, 5 runs (81 atoms): 866 to 4,920 s each on 16 vCPUs (AMD EPYC, Intel Xeon, Intel Xeon 6975P-C, Intel Xeon Platinum 8488C).", "first guesses at the step's saddles with the learned potential PET-MAD and D3(BJ) (81 atoms): 223 s on 16 vCPUs (AMD EPYC).", "relaxations with a learned potential, and not DFT (81 atoms): 10 s on one shared H100.", "checks of the proposed structures with the learned potential PET-MAD and D3(BJ) (81 atoms): 12 s on 8 vCPUs (AMD EPYC).", "search for an intact product with the learned potential PET-MAD and D3(BJ) (81 atoms): 183 s on 16 vCPUs (AMD EPYC).", "rev-vdW-DF2 single points on 2 structures in the DFT code, with a search for lower electronic states (81 atoms): 236 s on 16 vCPUs (Intel Xeon 6975P-C).", "RPBE single points on 2 structures in the DFT code, with a search for lower electronic states (81 atoms): 228 s on 16 vCPUs (Intel Xeon 6975P-C).", "HSE06-D3(BJ) single points on 2 structures in the DFT code, with a search for lower electronic states (81 atoms): 32 s on one H100.", "single points of a molecule or a capped cluster in HSE06-D3(BJ), ωB97M-V, r²SCAN+rVV10, in a triple-zeta basis, in the DFT code, 4 runs (1 to 24 atoms): 4 to 269 s each on 8 vCPUs (AMD EPYC, AMD EPYC 9755).", "CCSD(T) of a molecule or a capped cluster in a triple-zeta basis, with MP2 in a quadruple-zeta one, in the DFT code, 3 runs (23 to 24 atoms): 217 to 1,294 s each on 32 vCPUs (AMD EPYC, Intel Xeon).", "CCSD(T) of a molecule or a capped cluster in a triple-zeta basis, with MP2 in a quadruple-zeta one, in the DFT code (1 atoms): 3 s on 8 vCPUs (AMD EPYC)."]}